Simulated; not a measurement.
{"formula": "CeCd(PO4)2", "space_group": "I-4m2", "property": "refractive index and optical absorption", "method": {"name": "r²SCAN by independent particles, moved to HSE06's gap, without excitons, local fields, phonons or spin–orbit coupling", "program": "dft", "known_error": "In our tests on 54 crystals with direct gaps over 1.2 eV, it missed the refractive index measured below the gap by 3% on average, while Abbe numbers were about a quarter too high, and absorption near the edge was often only half the measured."}, "notes": ["Local fields, which are strong in a molecule or a molecular ion, would lower the index most along its bonds, and can halve the birefringence. r²SCAN misplaces the f levels of Ce, so the transitions from or to them are unreliable.", "The onsets share the error of HSE06's gap. In our three tests on gaps that end in an empty f level, HSE06 without spin–orbit coupling lay 0 to 1.1 eV above the measured optical gap.", "Coordinates of k are in the reciprocal axes of the conventional cell.", "The remaining notes are on the crystal's structure and ground state.", "The gap of an oxide of Zn, Cd, In or tetravalent Sn in r²SCAN is often half the real one."], "caution": "Some of these results are doubtful; see the notes after them.", "values": {"refractive_index_at_long_wavelengths": 1.95, "electronic_permittivity": 3.8, "refractive_index_at_589_nm": 2.06, "refractive_index_at_589_nm_by_polarisation": {"across c": 2.0, "along c": 2.16}, "birefringence_at_long_wavelengths": 0.134, "birefringence_at_589_nm": 0.161, "abbe_number": 8.7, "onset_of_direct_absorption_at_1_per_μm_eV": 3.13, "onset_above_band_gap_eV": 0.06, "onset_of_direct_absorption_at_10_per_μm_eV": 3.23, "direct_absorption_at_589_nm_per_μm": 0, "efficiency_of_an_ideal_solar_cell_0.5_μm_thick_by_direct_absorption_percent": 3.2}, "structure": {"cell": {"a": 6.945, "c": 6.097}, "sites": [["Ce", "2a", 0, 0, 0], ["Cd", "2c", 0, 0.5, 0.25], ["P", "2b", 0, 0, 0.5], ["P", "2d", 0, 0.5, 0.75], ["O", "8i", 0.1723, 0, 0.6595], ["O", "8i", 0.3239, 0, 0.0958]], "relaxed_in": "r²SCAN", "starting_structure": "a calculated one, made by putting other elements into a structure from the Materials Project or the Crystallography Open Database and relaxing it with the learned potential PET-OMat"}, "ground_state": {"method": "r²SCAN", "program": "dft", "energy_above_hull_meV_per_atom": 0, "magnetic_order": "none"}, "notes_on_the_results": {"notes": ["Every transition is moved up by 1.32 eV, which makes the least direct gap 3.13 eV, as in HSE06. The band gap in HSE06 is 3.07 eV, and without phonons nothing is absorbed between the two.", "The transition across r²SCAN's least direct gap, at a point near k = (0, 0, 0.25), is weak: its Kane energy 2|p|²/m is 0.03 eV, as a mean over polarisations (0.00 across c and 0.10 along c). That is summed over the 2 transitions within about 0.03 eV of the lowest. No transition at that point up to 3.0 eV higher has a mean Kane energy of 1 eV. But absorption is strong just above that gap, so the transition across the least direct gap doesn't describe the edge.", "The polarisations' onsets lie close together: their spread, from where one reaches 1 per μm to where all do, is 0.01 eV.", "Up to 10 eV, the mean ε₂, smoothed by 0.1 eV, has peaks of 4.7 at 3.4 eV, 1.9 at 4.6 eV, 0.69 at 5.4 eV and 2.4 at 8.6 eV.", "Sunlight (AM1.5G) offers 1.5 mA/cm² above the band gap of 3.07 eV, of which a film 500 nm thick on a mirror, with no reflection at its front, absorbs 1.2 by direct transitions. With only the radiative loss of a perfect absorber with that gap, a film's efficiency would be 3.2%.", "Spin–orbit coupling, which is left out, narrows the least direct gap by 0.14 eV, and may move the onsets by as much."]}, "run_times": {"this_property": ["HSE06 single point with band energies (12 atoms, 4×4×4 k-mesh, bands at 5 k-points): 32 s on 16 vCPUs (AMD EPYC).", "r²SCAN single point with independent-particle optics (12 atoms, 5×5×5 k-mesh, 91 bands, k·p interpolation between the k-points): 35 s on 4 vCPUs (AMD EPYC).", "r²SCAN single point with independent-particle optics (12 atoms, 5×5×5 k-mesh, 1 k-point for the optics, 30 empty bands): 13 s on 4 vCPUs (AMD EPYC).", "Together these used 12 vCPU-minutes."]}}